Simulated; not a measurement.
{"property": "adsorption energy", "adsorbate": "SiI4", "adsorbate_name": "silicon tetraiodide", "adsorbate_formula": "I4Si", "surface": "bare α-Al₂O₃(0001)", "series": ["Adsorption of the compounds SiX4 on bare α-Al₂O₃(0001), changing the ligands", "Adsorption of the compounds MI4 on bare α-Al₂O₃(0001), changing the central atom M", "Adsorption of SiI4 on bare oxides, changing the oxide", "Adsorption of SiI4 on α-Al₂O₃(0001), changing how the surface is ended"], "definition": "The energy of the slab with one adsorbate, less those of the relaxed clean slab and the free adsorbate, so that a negative one means binding. It has no zero-point, thermal or spin–orbit term.", "method": "Plane-wave PAW DFT, with a dipole correction and Gaussian smearing of 0.01 eV, extrapolated to none. r²SCAN+rVV10 relaxed the slabs at a cutoff of 570 eV with the Γ point. rev-vdW-DF2, RPBE-D3, HSE06-D3 and ωB97M-V are self-consistent single points on those structures, at 510 eV (570 for ωB97M-V). D3 is the dftd3 library's, with zero damping for RPBE and Becke–Johnson damping for HSE06. The free adsorbate is in a box, at Γ. The DFT code's cutoffs are the middle of a smooth edge, and its single points have its search for lower electronic states. The slab's runs have no spin, and that with the adsorbate was tested for a magnetic state.", "slab": "The slab was cut from the bulk crystal, with 4 Al–O₃–Al layers, of which the lowest is held. Its back is bare and relaxed. Its cell has 56 Al and 84 O, and one adsorbate on one side, which is 0.73 per nm².", "search": "The learned potential PET-MAD with D3 and another learned potential proposed poses from 208 starts and 48 further moves. DFT took a few steps in 13 trials, and went on to relax 6. The search was for the whole molecule, and didn't look for its reactions, whose products may lie much lower. Starts were put in contact, so a barrier may lie between the gas and a structure here.", "known_errors": "Against 25 measured energies of small molecules on bare MgO, TiO₂ and ZnO, r²SCAN+rVV10 passed our check. It missed them by 0.12 eV on average (20% of their mean), always binding too strongly, and changes between like cases by 0.08 eV (23%). The other methods' errors in the energies were 9% in rev-vdW-DF2, 17% in RPBE-D3, 24% in HSE06-D3 and 19% in ωB97M-V. None of those adsorbates had I or Si, so this case counts as unchecked. In 76 adsorptions of molecules on silicon and, less often, its oxide and nitride, mostly weak ones, the mean differences from our values corrected to CCSD(T) were 8% (0.05 eV) for r²SCAN+rVV10, 10% for rev-vdW-DF2, 12% for ωB97M-V, 15% for RPBE-D3 and 17% for HSE06-D3. In 70 random cases, two searches that were at least as thorough as this one differed by over 0.05 eV in five (by up to 1.2 eV, or about 50%), and in a sixth only one of them found a minimum with the molecule whole. So a lower structure is missed in a few per cent or more. In 25 cases, 1.3 to 2 times the area moved the energy by 0.02 eV on average (1%), and 0.19 at most. In 27 cases on nine crystalline faces, a slab half as thick again moved it by 0.01 eV on average (1%) and 0.08 at most, but on rutile TiO₂(110) the thickness moved it by up to 0.3 eV (12%).", "adsorption_energy_eV": {"r²SCAN+rVV10": -1.06, "rev-vdW-DF2": -0.94, "RPBE-D3": -1.0, "HSE06-D3": -1.5, "ωB97M-V": -1.09}, "agreement": "The 5 functionals agree on the sign. They span 0.56 eV, or 53% of r²SCAN+rVV10's value.", "lower_product_from_another_start": {"about": "So in r²SCAN+rVV10 the whole adsorbate is at best metastable. The barrier to this wasn't calculated and may be high, and other products may lie lower.", "binding": "It is split into I3Si (bonded to the surface's Al and O) and I (bonded to the surface's Al). Within the adsorbate 1 I–Si bond opened. Within the slab 3 Al–O bonds opened and 2 Al–O bonds formed.", "energy_from_the_same_zero_eV": {"r²SCAN+rVV10": -2.99, "rev-vdW-DF2": -2.89, "RPBE-D3": -3.12, "HSE06-D3": -3.29, "ωB97M-V": -2.9}}, "log10_of_the_desorption_rate_per_s": {"about": "Only an estimate, which takes the binding energy for the barrier. Its prefactor of 1e16 per second is assumed, and could be off by two or three powers of ten. Each 0.1 eV of error in the energy is about another, and r²SCAN+rVV10 mostly binds too strongly, so the true rate is probably higher, and may lie outside the range. A reaction may come first.", "150 °C": {"r²SCAN+rVV10": 3, "range_over_the_functionals": [-2, 5]}, "300 °C": {"r²SCAN+rVV10": 7, "range_over_the_functionals": [3, 8]}}, "in_r²SCAN+rVV10": {"geometry": {"about": "A bond here is a distance within 0.4 Å of the sum of two covalent radii, or 0.3 Å with H.", "binding": "3 of its I are each bonded to 1 Al of the surface.", "bonds_to_the_surface": {"adsorbate I (which had bonds to 1 Si) to surface Al (which had bonds to 3 O)": {"ang": [2.98, 2.98, 2.98], "bond_index_ICOBI": [0.31, 0.31, 0.31]}}, "height_of_its_lowest_I_over_the_outermost_Al_and_O_ang": 3.12, "its_most_changed_bonds_free_and_adsorbed_ang": {"I–Si": [[2.438, 2.454], [2.438, 2.454], [2.438, 2.454], [2.438, 2.437]]}, "largest_move_in_the_slab_but_for_H_ang": {"Al": 0.13}, "shortest_distance_to_its_periodic_images_ang": 8.52}, "parts_of_the_energy_eV": {"straining_the_slab": 0.14, "straining_the_adsorbate": 0.05, "joining_the_two_in_those_shapes": -1.25}, "rVV10's_term_within_the_whole_eV": -0.51, "bader_charges_e": {"net_on_the_adsorbate's_atoms": 0.06, "at_its_closest_bonds_before_and_after": {"adsorbate I (which had bonds to 1 Si)": [-0.51, -0.47], "surface Al (which had bonds to 3 O)": [2.55, 2.54]}}, "dipole_of_the_free_adsorbate_debye": 0.02, "shift_of_the_vacuum_level_on_adsorption_eV": -0.9, "vibrations": {"about": "Harmonic and unscaled. The slab is fixed but for atoms bonded to the adsorbate (unless 6.5 or more times as heavy as their partner), so some modes are partly the slab's. The zero-point change is with all of it fixed. The adsorbed list has only modes with over 12% of their kinetic energy on the adsorbate, so it may lack the Al–I stretching against the surface, in which mostly the slab's lighter atom moves. Modes against the surface are rough, and those under 100 cm⁻¹ aren't listed.", "free_per_cm": [404, 402, 402, 168], "adsorbed_per_cm": [400, 400, 392, 163, 102], "change_of_zero_point_energy_on_adsorption_eV": 0.01}, "structure": {"about": "In Å, from the slab's nearest atom, with z along the outward normal.", "cell_ang": [[12.576, 0.0, 0.0], [-6.288, 10.891, 0.0], [0.0, 0.0, 28.0]], "adsorbate": ["Si 0.89 2.57 3.59", "I 0.67 0.22 2.90", "I 0.89 2.57 6.02", "I 3.03 3.55 2.90", "I -1.03 3.93 2.90"], "nearest_atoms_of_the_slab": ["Al 0.00 0.00 0.00", "Al 3.56 3.09 0.00", "Al -0.89 4.63 0.00", "O 1.56 -0.61 -0.29", "O -2.20 3.59 -0.29", "O 3.31 4.74 -0.29", "O 2.28 2.02 -0.27", "O 0.68 4.05 -0.27", "O -0.28 1.65 -0.27", "O 5.14 2.51 -0.25"]}}, "orbital_levels_from_the_vacuum_eV": {"about": "A thin slab's edges differ from a thick crystal's, and may be those of either face. An empty level within 1.2 eV of the vacuum is left out.", "r²SCAN+rVV10": {"clean_slab_over_the_whole_zone": {"highest_filled": -6.63, "lowest_empty": -1.29}, "free_adsorbate": {"highest_filled": -6.88, "lowest_empty": -3.25}, "with_the_adsorbate_on_the_mesh": {"highest_filled": -5.75, "lowest_empty": -3.61, "shares_of_those_on_the_adsorbate": [0.0, 0.96]}}, "HSE06": {"clean_slab_over_the_whole_zone": {"highest_filled": -7.37}, "free_adsorbate": {"highest_filled": -7.33, "lowest_empty": -3.08}, "with_the_adsorbate_on_the_mesh": {"highest_filled": -6.49, "lowest_empty": -3.39, "shares_of_those_on_the_adsorbate": [0.0, 0.96]}}}, "runs_below": "They are those on the slab with its adsorbate, and any that ran out of memory. The references' had like inputs, and are left out with their warnings. The first steps were stopped after six on purpose, which the DFT code can call a failure.", "run_times": ["relaxations with a learned potential, and not DFT (145 atoms): 35 s on one shared H100.", "search for poses with the learned potential PET-MAD-S 1.6.0 and D3 (145 atoms): 999 s on 16 vCPUs (Intel Xeon).", "r²SCAN+rVV10 first steps from several poses in the DFT code, 4 runs (145 atoms): 154 to 407 s each on 8 vCPUs (AMD EPYC).", "r²SCAN+rVV10 relaxation, 5 runs (145 atoms): 42 to 218 s each on 8 vCPUs (AMD EPYC).", "r²SCAN+rVV10 forces at displaced structures, for vibrations, in the DFT code (145 atoms): 1,294 s on 8 vCPUs (AMD EPYC).", "r²SCAN+rVV10 single point, 3 runs (145 atoms): 99 to 211 s each on 8 vCPUs (AMD EPYC).", "rev-vdW-DF2 and RPBE single points, 2 runs (145 atoms): 58 to 79 s each on 8 vCPUs (AMD EPYC).", "HSE06 single point, 2 runs (145 atoms): 14 to 20 s each on one H200.", "ωB97M-V single point, 2 runs (145 atoms): 19 to 20 s each on one H200."]}